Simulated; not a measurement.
{"capacitor": "A film of wurtzite Al₀.₆₇Sc₀.₃₃N (0001), 8 cation planes thick, at the polar bulk's lattice, between Mo(110) electrodes, with Ta in place of the metal of the electrode's first plane at the top face", "model": "It's a periodic stack at 0 K, which starts as one domain with abrupt, coherent interfaces, though the search may move their outermost anions. One slab of the electrode joins the film's top to the next image's bottom, which shorts the capacitor. The cell's area is 82.9 Å², each plane has 9 of the film's cations, and the electrodes are strained onto it. The alloy is one ordered arrangement, with the same composition in every layer, and its rarer cations in zigzag chains of neighbours across the film, so its gap can differ from a random alloy's. Unless a change is named, the film starts stoichiometric, in whole bilayers. Polarisation is counted from the flat, layered form's, so it points to the metal-polar face.", "method": "Plane-wave PAW DFT in VASP 6.6.1 at 520 eV, with 3 irreducible k-points, Gaussian smearing of 0.15 eV and no spin. For each face the learned potential PET-MAD proposed structures, from a basin-hopping search of the registry and the outermost atoms' places, at one orientation of the electrode. Where it found several low ones, they were ranked by three DFT steps each, in a film of 6 cation planes whose middle was held as in the bulk. The whole stack's atoms and its third cell vector were then relaxed in r²SCAN+rVV10, with PET-MAD proposing the steps. Every other method is a single point on that structure. A barrier is the distance from the Fermi level to the film's band edge, extrapolated to its outermost cations along the straight line of the electrostatic potential at its middle's atoms, whose slope is the field. In a polar (001) fluorite that line is fitted with a tail from each face, which falls to 31% a plane, so its field is the one that the middle would have without the faces' distortions. r²SCAN+rVV10's edges are those of a crystal that repeats the film's middle, on a Γ-centred mesh and without spin–orbit coupling. Each other method's edges are those, moved by its difference from r²SCAN+rVV10 in the bulk. r²SCAN+rVV10, PBEsol, LDA and RPBE, whose gaps are too small, are each self-consistent in the whole stack, as is TASK, whose gap is wider. The values with HSE06's edges keep r²SCAN+rVV10's potential and Fermi level in the stack. The polarisation is the Berry phase of the crystal that repeats the middle, and the displacement field adds the electrons' response to the film's field, by PBEsol's optical permittivity. A layer's offset is null where it lacks a fifth or more of the bulk's anions. A contact is a pair within 1.2 times the sum of its covalent radii, and isn't a bond where anions lie between two metals.", "known_errors": "These ideal interfaces miss our marks against measured ones, which are rough, oxidised and full of defects. Our 52 barriers with HSE06's edges are a mean of 0.6 eV (28%) off, counting three that we couldn't calculate as wholly wrong, and their changes between electrodes 0.47 eV (94%), with 71% of signs right. In GaN the Fermi level always came out too near the valence band, by up to 1.2 eV. In our own tests, HSE06 in the whole stack differed from its edges alone by a mean of 0.15 eV, and by up to 0.7 (25%). An electrode twice as thick moved two stacks' barriers by up to 0.07 eV (3%), and Quantum ESPRESSO matched VASP's PBEsol barriers to a mean of 0.01 eV (under 1%). The barriers' changes on switching also miss our mark. Eight are a mean of 0.7 eV (130%) from measured ones, which is worse than guessing no change. SrRuO₃'s screening length on BaTiO₃ is 2.1 and 3.4 times two measured ones. An electrode twice as thick moved two stacks' changes by 0.05 eV (14 and 10%). The four built-in voltages that we checked against measurements were a mean of 1.3 V (about 190%) off, and two had the wrong sign. These energies have no measured values to be checked against. Faces of nearly the same energy can have very different barriers, and the search can miss a lower one. Between HfO₂, Hf₀.₅Zr₀.₅O₂ and ZrO₂ on one electrode, beyond the usual shift between those films, 30% of the barriers differed by over 0.25 eV (14% of their mean), and the worst by 2.5 eV, which can reverse the change on switching. So such a difference may come from the face that was found, and not from the film or electrode.", "numerical_checks": {"polarised_upwards": "The relaxation took 8 DFT points, and left a largest force of 0.027 eV/Å. A single point with spin ended with no moment over 0.05 µB. A finer k-mesh moves PBEsol's barriers by up to 0.007 eV (0.3% of its gap), and the voltage across the film from 0.360 to 0.375 V (by 4%).", "polarised_downwards": "The relaxation took 7 DFT points, and left a largest force of 0.029 eV/Å. A single point with spin ended with no moment over 0.05 µB. A finer k-mesh moves PBEsol's barriers by up to 0.011 eV (0.4% of its gap), and the voltage across the film from -0.648 to -0.640 V (by 1%)."}, "the_film's_bulk": {"lattice": "stress-free", "atoms_in_its_cell": 12, "that_cell's_r²SCAN+rVV10_edges_A": [5.636, 5.657, 4.96], "angles_deg": [90.0, 90.0, 119.9], "gaps_eV": {"r²SCAN+rVV10": 3.28, "PBEsol": 2.8, "LDA": 2.75, "RPBE": 2.94, "TASK": 3.93, "HSE06": 4.2}, "the_polar_phase's_r²SCAN+rVV10_polarisation_across_the_film_uC_per_cm2": 106.3, "its_PBEsol_optical_permittivity": 5.7}, "the_electrodes": {"crystal": "bcc Mo", "face": "Mo(110)", "r²SCAN+rVV10_bulk_a_b_c_A": [3.14, 3.14, 3.14], "principal_strains_to_fit_the_film_percent": [3.6, -4.3], "atomic_planes": 5, "atoms_in_its_first_plane": {"Mo": 12}}, "on_switching": {"about": "Each polarity has its own lowest interfaces, so these include any change in their bonding or registry, which a real electrode may not follow. The effective screening length is ε₀ times the barrier's change over the displacement field's, and is negative where that bonding outweighs the imperfect screening.", "the_bottom_electrode": {"electron_barrier_with_the_polarisation_pointing_away_less_towards_it_eV": {"r²SCAN+rVV10": -0.41, "PBEsol": -0.39, "LDA": -0.37, "RPBE": -0.4, "TASK": -0.44, "the_methods_agree_in_sign": "yes", "PBEsol_on_a_finer_k-mesh": -0.38}, "r²SCAN+rVV10_effective_screening_length_A": -0.016}, "the_top_electrode": {"electron_barrier_with_the_polarisation_pointing_away_less_towards_it_eV": {"r²SCAN+rVV10": -0.72, "PBEsol": -0.62, "LDA": -0.59, "RPBE": -0.66, "TASK": -0.82, "the_methods_agree_in_sign": "yes", "PBEsol_on_a_finer_k-mesh": -0.63}, "r²SCAN+rVV10_effective_screening_length_A": -0.029}, "built-in_voltage_as_the_top's_electron_barrier_less_the_bottom's_interpolated_to_no_displacement_field_V": {"r²SCAN+rVV10": -0.15, "PBEsol": -0.14, "LDA": -0.15, "RPBE": -0.14, "TASK": -0.16, "the_methods_agree_in_sign": "yes"}, "mean_of_the_two_electron_barriers_upwards_less_downwards_eV": {"r²SCAN+rVV10": 0.15, "PBEsol": 0.12, "LDA": 0.11, "RPBE": 0.13, "TASK": 0.19, "the_methods_agree_in_sign": "yes"}, "energy_polarised_upwards_less_downwards_J_per_m2": {"r²SCAN+rVV10": 0.23, "PBEsol": 0.18, "LDA": 0.18, "RPBE": 0.19, "the_methods_agree_in_sign": "yes", "PBEsol_on_a_finer_k-mesh": 0.19}, "r²SCAN+rVV10_voltage_on_the_top_electrode_that_would_make_both_equally_stable_to_first_order_V": -0.1}, "what_the_change_does": {"about": "These are against the same capacitor with no change. The changed face was searched afresh, so they include any change in its reconstruction or registry, which can outweigh a small change's own effect.", "without_the_change": "It stays polar, with 103% of the bulk's polarisation across its middle.", "polarised_upwards": {"outcome": "It stays polar, with 103% of the bulk's polarisation across its middle.", "shift_of_the_top's_electron_barrier_eV": {"r²SCAN+rVV10": 0.05, "PBEsol": 0.02, "LDA": 0.0, "RPBE": 0.03, "TASK": 0.06, "the_methods_agree_in_sign": "too close to tell"}}, "polarised_downwards": {"outcome": "It stays polar, with 104% of the bulk's polarisation across its middle.", "shift_of_the_top's_electron_barrier_eV": {"r²SCAN+rVV10": -0.31, "PBEsol": -0.26, "LDA": -0.26, "RPBE": -0.27, "TASK": -0.36, "the_methods_agree_in_sign": "yes"}}}, "polarised_upwards": {"outcome": "It stays polar, with 103% of the bulk's polarisation across its middle.", "between_the_outermost_cation_planes_A": 17.43, "barriers_at_the_bottom_and_top_eV": {"HSE06's edges on r²SCAN+rVV10's line-up": {"for_electrons": [1.4, 1.81], "for_holes": [2.86, 2.45]}, "r²SCAN+rVV10": {"for_electrons": [1.06, 1.47], "for_holes": [2.29, 1.88]}, "PBEsol": {"for_electrons": [0.82, 1.18], "for_holes": [2.04, 1.68]}, "LDA": {"for_electrons": [0.79, 1.12], "for_holes": [2.03, 1.7]}, "RPBE": {"for_electrons": [0.92, 1.3], "for_holes": [2.09, 1.71]}, "TASK": {"for_electrons": [1.39, 1.85], "for_holes": [2.6, 2.14]}, "PBEsol_on_a_finer_k-mesh": {"for_electrons": [0.82, 1.19], "for_holes": [2.05, 1.67]}}, "upward_field_in_the_film_MV_per_cm": {"r²SCAN+rVV10": 2.4, "PBEsol": 2.1, "LDA": 1.9, "RPBE": 2.2, "TASK": 2.6}, "r²SCAN+rVV10_in_the_middle": {"upward_polarisation_of_its_structure_at_no_field_uC_per_cm2": 109.1, "upward_displacement_field_uC_per_cm2": 110.3, "strain_across_the_film_percent": 0.4}, "r²SCAN+rVV10_cation_planes_from_the_bottom": {"height_A": [0.0, 2.48, 4.97, 7.46, 9.95, 12.44, 14.92, 17.43], "cations'_offset_above_their_layer's_anions_A": [0.54, 0.51, 0.52, 0.52, 0.52, 0.52, 0.51, 0.55], "that_offset_in_the_bulk_A": [0.5, 0.5, 0.5, 0.5, 0.5, 0.5, 0.5, 0.5], "states_at_the_Fermi_level_per_eV_and_cation": [0.041, 0.0043, 0.00055, 7.9e-05, 0.00018, 0.00084, 0.008, 0.052], "cations'_mean_Bader_charge_e": [2.18, 2.23, 2.23, 2.23, 2.23, 2.22, 2.22, 1.97]}, "r²SCAN+rVV10_interfaces": {"bottom": {"outermost_cations_to_the_electrode's_first_plane_A": 2.55, "that_plane's_buckling_A": 0.29, "outermost_non-metals'_heights_beyond_those_cations_A": {"N": [0.19, 0.2, 0.38, 0.44, 0.64, 0.68, 0.68, 0.84, 0.85]}, "contacts_from_the_film_to_the_electrode": [{"pair": "N–Mo", "per_nm2": 19.3, "shortest_and_mean_A": [2.07, 2.32]}, {"pair": "Al–Mo", "per_nm2": 13.3, "shortest_and_mean_A": [2.66, 2.92]}, {"pair": "Sc–Mo", "per_nm2": 15.7, "shortest_and_mean_A": [2.74, 3.28]}], "Bader_charge_of_the_electrode's_nearer_half_e_per_nm2": 3.35, "outermost_non-metals'_mean_Bader_charges_e": {"N": -2.01}, "search": "PET-MAD relaxed 192 structures, and DFT tried 4. In J/m² over the chosen one they had 0.00, 0.31, 0.23, 0.30 in r²SCAN+rVV10, roughly, and 0.00, 0.25, 0.29, 0.30 on PET-MAD."}, "top": {"outermost_cations_to_the_electrode's_first_plane_A": 2.74, "that_plane's_buckling_A": 0.43, "outermost_non-metals'_heights_beyond_those_cations_A": {"N": [-0.61, -0.59, -0.59, -0.59, -0.58, -0.56, -0.56, -0.54, -0.37]}, "contacts_from_the_film_to_the_electrode": [{"pair": "N–Ta", "per_nm2": 1.2, "shortest_and_mean_A": [2.89, 2.89]}, {"pair": "Al–Ta", "per_nm2": 16.9, "shortest_and_mean_A": [2.89, 3.09]}, {"pair": "Sc–Ta", "per_nm2": 18.1, "shortest_and_mean_A": [2.94, 3.61]}], "Bader_charge_of_the_electrode's_nearer_half_e_per_nm2": -2.35, "outermost_non-metals'_mean_Bader_charges_e": {"N": -2.23}, "search": "PET-MAD relaxed 192 structures, and DFT tried 4. In J/m² over the chosen one they had 0.01, 0.13, 0.00, 0.17 in r²SCAN+rVV10, roughly, and -0.12, -0.02, 0.00, 0.03 on PET-MAD."}}, "r²SCAN+rVV10_structure": {"formula": "Sc24N72Al48Ta12Mo48", "cell_A": [[5.636, 0.0, 0.0], [-2.818, 14.715, 0.0], [-0.255, 2.091, 31.693]], "only_these_atoms_are_printed": "those from 0.7 Å inside the outermost cations' planes to 3.7 Å outside", "atoms_x_y_z_A": "Mo -0.52 10.34 -2.70; Mo 4.49 0.41 -2.67; Mo 1.88 7.61 -2.63; Mo 3.89 5.17 -2.61; Mo 0.77 12.57 -2.58; Mo 0.10 2.67 -2.54; Mo 1.73 0.11 -2.52; Mo 2.75 2.80 -2.50; Mo -1.06 7.87 -2.50; Mo 0.81 5.29 -2.49; Mo -2.25 12.56 -2.44; Mo 2.30 9.89 -2.40; N -0.88 11.62 -0.85; N 4.45 1.85 -0.84; N 1.59 3.00 -0.68; N 1.93 12.91 -0.68; N 1.74 6.64 -0.64; N -0.99 7.98 -0.44; N -0.86 4.92 -0.38; N 2.16 9.82 -0.20; N -0.79 14.67 -0.19; Sc 0.05 9.75 -0.08; Sc 5.59 0.06 -0.07; Sc 2.68 4.84 -0.06; Al 0.11 13.04 0.00; Al 2.75 1.64 0.01; Al -0.13 3.24 0.04; Al 2.86 8.08 0.04; Al 2.96 11.48 0.04; Al 0.00 6.53 0.08; N 3.02 1.76 16.82; N 0.07 12.90 16.84; N 0.19 3.06 16.85; N 2.93 8.01 16.85; N 2.85 11.55 16.85; N 0.14 6.68 16.88; N -0.19 9.79 16.88; N 2.73 14.65 16.90; N 2.73 4.89 17.07; Sc -0.85 14.71 17.31; Al -0.99 11.42 17.42; Sc 1.87 9.77 17.42; Al 1.86 13.06 17.43; Al 4.81 1.59 17.44; Al -0.92 8.15 17.45; Sc -0.79 4.86 17.46; Al 1.98 3.19 17.48; Al 1.92 6.56 17.49; Ta 2.40 4.86 19.94; Ta -1.22 9.77 20.09; Ta 3.35 7.34 20.11; Ta 0.54 7.30 20.12; Ta -2.31 14.67 20.14; Ta 2.55 12.16 20.15; Ta -0.29 12.24 20.16; Ta 1.37 2.44 20.20; Ta 4.18 2.46 20.24; Ta 0.51 14.70 20.24; Ta 1.58 9.74 20.37; Ta -0.43 4.86 20.37"}}, "polarised_downwards": {"outcome": "It stays polar, with 104% of the bulk's polarisation across its middle.", "between_the_outermost_cation_planes_A": 17.47, "barriers_at_the_bottom_and_top_eV": {"HSE06's edges on r²SCAN+rVV10's line-up": {"for_electrons": [1.81, 1.09], "for_holes": [2.47, 3.19]}, "r²SCAN+rVV10": {"for_electrons": [1.47, 0.75], "for_holes": [1.9, 2.62]}, "PBEsol": {"for_electrons": [1.21, 0.56], "for_holes": [1.67, 2.32]}, "LDA": {"for_electrons": [1.16, 0.53], "for_holes": [1.68, 2.31]}, "RPBE": {"for_electrons": [1.32, 0.64], "for_holes": [1.71, 2.38]}, "TASK": {"for_electrons": [1.83, 1.03], "for_holes": [2.18, 2.98]}, "PBEsol_on_a_finer_k-mesh": {"for_electrons": [1.2, 0.56], "for_holes": [1.68, 2.32]}}, "upward_field_in_the_film_MV_per_cm": {"r²SCAN+rVV10": -4.1, "PBEsol": -3.7, "LDA": -3.6, "RPBE": -3.8, "TASK": -4.6}, "r²SCAN+rVV10_in_the_middle": {"upward_polarisation_of_its_structure_at_no_field_uC_per_cm2": -110.5, "upward_displacement_field_uC_per_cm2": -112.6, "strain_across_the_film_percent": 0.5}, "r²SCAN+rVV10_cation_planes_from_the_bottom": {"height_A": [0.0, 2.52, 5.01, 7.5, 9.99, 12.49, 14.98, 17.47], "cations'_offset_above_their_layer's_anions_A": [-0.56, -0.52, -0.53, -0.53, -0.53, -0.53, -0.52, -0.56], "that_offset_in_the_bulk_A": [-0.5, -0.5, -0.5, -0.5, -0.5, -0.5, -0.5, -0.5], "states_at_the_Fermi_level_per_eV_and_cation": [0.054, 0.012, 0.0013, 0.00031, 0.00014, 0.00093, 0.0063, 0.063], "cations'_mean_Bader_charge_e": [2.03, 2.22, 2.22, 2.23, 2.22, 2.23, 2.22, 2.18]}, "r²SCAN+rVV10_interfaces": {"bottom": {"outermost_cations_to_the_electrode's_first_plane_A": 2.58, "that_plane's_buckling_A": 0.45, "outermost_non-metals'_heights_beyond_those_cations_A": {"N": [-0.65, -0.62, -0.62, -0.6, -0.58, -0.56, -0.54, -0.51, -0.32]}, "contacts_from_the_film_to_the_electrode": [{"pair": "N–Mo", "per_nm2": 1.2, "shortest_and_mean_A": [2.61, 2.61]}, {"pair": "Al–Mo", "per_nm2": 19.3, "shortest_and_mean_A": [2.75, 3.0]}, {"pair": "Sc–Mo", "per_nm2": 18.1, "shortest_and_mean_A": [2.77, 3.48]}], "Bader_charge_of_the_electrode's_nearer_half_e_per_nm2": -3.32, "outermost_non-metals'_mean_Bader_charges_e": {"N": -2.21}, "search": "PET-MAD relaxed 192 structures, and DFT tried 4. In J/m² over the chosen one they had 0.00, 0.04, 0.25, 0.27 in r²SCAN+rVV10, roughly, and 0.00, 0.20, 0.25, 0.26 on PET-MAD."}, "top": {"outermost_cations_to_the_electrode's_first_plane_A": 2.62, "that_plane's_buckling_A": 0.76, "outermost_non-metals'_heights_beyond_those_cations_A": {"N": [0.26, 0.28, 0.48, 0.51, 0.52, 0.62, 0.7, 0.83, 0.85]}, "contacts_from_the_film_to_the_electrode": [{"pair": "N–Ta", "per_nm2": 19.3, "shortest_and_mean_A": [2.07, 2.35]}, {"pair": "Al–Ta", "per_nm2": 19.3, "shortest_and_mean_A": [2.73, 3.07]}, {"pair": "Sc–Ta", "per_nm2": 18.1, "shortest_and_mean_A": [2.8, 3.4]}], "Bader_charge_of_the_electrode's_nearer_half_e_per_nm2": 4.57, "outermost_non-metals'_mean_Bader_charges_e": {"N": -2.1}, "search": "PET-MAD relaxed 192 structures, and DFT tried 4. In J/m² over the chosen one they had 0.00, 0.00, 0.16, 0.27 in r²SCAN+rVV10, roughly, and -0.04, 0.00, 0.17, 0.18 on PET-MAD."}}, "r²SCAN+rVV10_structure": {"formula": "Sc24N72Al48Mo48Ta12", "cell_A": [[5.636, 0.0, 0.0], [-2.818, 14.715, 0.0], [0.624, 2.44, 31.66]], "only_these_atoms_are_printed": "those from 0.7 Å inside the outermost cations' planes to 3.7 Å outside", "atoms_x_y_z_A": "Mo -1.74 9.78 -2.74; Mo 0.21 14.69 -2.72; Mo 1.16 2.41 -2.66; Mo -0.80 4.80 -2.66; Mo 3.99 2.35 -2.66; Mo 2.12 4.81 -2.62; Mo 2.91 7.39 -2.57; Mo 0.09 7.22 -2.56; Mo -0.72 12.24 -2.55; Mo 2.09 12.14 -2.52; Mo 1.01 9.75 -2.44; Mo -2.60 14.71 -2.29; Al -1.93 12.97 -0.07; Al 3.79 6.45 -0.03; Al 0.91 1.66 -0.03; Al 0.92 11.40 -0.01; Al 3.71 3.23 0.00; Al 0.99 8.07 0.01; Sc 0.79 14.66 0.03; Sc 3.73 9.78 0.03; Sc 0.86 4.81 0.06; N -2.71 14.67 0.32; N 0.20 9.73 0.51; N 2.93 4.86 0.54; N 2.78 7.96 0.56; N -0.16 12.83 0.58; N -0.07 6.62 0.60; N 2.69 11.55 0.62; N 2.69 1.75 0.62; N -0.14 3.07 0.65; Al -0.05 3.24 17.38; Al 0.02 12.90 17.39; Al 2.75 1.70 17.42; Al 2.79 11.36 17.44; Al 2.84 8.08 17.46; Sc 0.03 9.70 17.46; Sc 2.83 4.90 17.47; Al 0.05 6.51 17.49; Sc -2.78 14.65 17.73; N 0.63 14.67 17.73; N 3.61 9.72 17.76; N 0.97 1.84 17.96; N 0.76 4.85 17.98; N -1.73 12.75 17.99; N 3.85 3.18 18.09; N 1.04 11.43 18.17; N 3.96 6.66 18.30; N 1.12 7.93 18.32; Ta 0.13 14.66 19.85; Ta 4.54 4.86 19.88; Ta -1.22 12.33 19.95; Ta 3.65 9.78 19.97; Ta 0.98 2.20 20.02; Ta 2.62 7.25 20.05; Ta 3.76 2.40 20.11; Ta -0.22 7.38 20.11; Ta 0.82 9.78 20.15; Ta 1.61 4.79 20.16; Ta 1.67 12.23 20.20; Ta 2.80 14.63 20.61"}}, "run_times": ["r²SCAN+rVV10 relaxation of the film's bulk crystal in VASP (12 atoms): 1,844 s on 32 vCPUs (AMD EPYC).", "r²SCAN+rVV10, PBEsol, LDA, RPBE, TASK band edges of the film's bulk crystal in VASP (12 atoms): 82 s on 32 vCPUs (Intel Xeon).", "HSE06 band edges of the film's bulk crystal in VASP (12 atoms): 927 s on 32 vCPUs (AMD EPYC).", "r²SCAN+rVV10 Berry phases and PBEsol optical permittivity of the film's bulk crystal in VASP (12 atoms): 672 s on 32 vCPUs (AMD EPYC).", "r²SCAN+rVV10 relaxation of an electrode's bulk crystal in VASP (2 atoms): 164 s on 16 vCPUs (AMD EPYC).", "search for an interface's structure with the learned potential PET-MAD, 4 runs (132 atoms): 558 to 781 s each on 32 vCPUs (AMD EPYC, Intel Xeon).", "first relaxation of a capacitor with the learned potential PET-MAD, 18 runs (168 to 204 atoms): 15 to 52 s each on 8 vCPUs (AMD EPYC, Intel Xeon).", "r²SCAN+rVV10 relaxation of a capacitor in VASP, with steps from PET-MAD, 20 runs (168 to 204 atoms): 2,430 to 7,325 s each on 32 vCPUs (AMD EPYC, Intel Xeon).", "r²SCAN+rVV10 single point of a capacitor in VASP, with Bader charges by critic2, 3 runs (204 atoms): 1,691 to 3,118 s each on 32 vCPUs (AMD EPYC).", "PBEsol, LDA, RPBE single points of a capacitor in VASP, 3 runs (204 atoms): 1,650 to 2,458 s each on 32 vCPUs (Intel Xeon).", "PBEsol single point of a capacitor in VASP, 3 runs (204 atoms): 1,032 to 1,613 s each on 32 vCPUs (AMD EPYC, Intel Xeon).", "r²SCAN+rVV10 single point of a capacitor with spin in VASP, 3 runs (204 atoms): 2,960 to 6,761 s each on 32 vCPUs (AMD EPYC, Intel Xeon).", "TASK single point of a capacitor in VASP, 3 runs (204 atoms): 1,717 to 3,376 s each on 32 vCPUs (AMD EPYC, Intel Xeon).", "r²SCAN+rVV10 band edges and Berry phase of a crystal that repeats the film's middle in VASP, 3 runs (12 atoms): 71 to 150 s each on 32 vCPUs (AMD EPYC, Intel Xeon)."]}